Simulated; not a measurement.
{"formula": "BaCo2As2", "space_group": "I4/mmm", "property": "orbital make-up of the electronic states", "method": {"name": "r²SCAN, with Löwdin's projections of the states", "program": "our DFT code", "known_error": "In our tests on 61 crystals, our DFT code and VASP agreed within 0.05 eV on a centre and 1 point on a share nine times in ten, but another choice of orbitals often changes a share by 10 to 60% of itself, and typically moves a centre by 0.1 eV, or by 0.3 for an early metal's d and 0.7 for a metal's p."}, "notes": ["Our DFT code projects the states on free atoms' orbitals, made orthogonal by Löwdin's method, and our own script averages over energy, so counts and shares are approximate.", "A shell's centre is the mean energy of the middle 80% of its filled states, over all its element's atoms, and its marks are the means around their 10% and 90% points. Its count includes its share of the bonds, so a formally empty shell has one too.", "Energies are from the Fermi level, and states are counted down to −12 eV, or −17 for Ba 5p, As 4s and As 4p. A shell may have gaps between its marks, so its centre is a mean and needn't be a level. Weight in a distant band can pull a mark far out, and the centre too.", "Densities of states are of both spins, and are converged to about 5%, except beside narrow peaks and in dips. Those at the Fermi level are averaged over about 0.1 eV, so beside a steep edge they take in its tail.", "The rest of the states lies in shells that aren't named, such as most elements' outer s, or in no orbital, as between the atoms. Most metals' empty p shells aren't projected on, so their neighbours' counts and shares take in part of that weight.", "The empty d shell of Ba is projected on for the shares, and not for the counts.", "The d shell of Ba is wide enough to take in part of the neighbours' states, so its weight at the Fermi level can be too high.", "These states are calculated without spin–orbit coupling, which would split Ba 5p.", "The remaining notes are on the crystal's structure and ground state.", "r²SCAN can give a metal moments that are too large, or that the real one lacks, and can choose the wrong order."], "caution": "The crystal's structure or ground state is in some doubt; see the notes after the results.", "values": {"filled_shells": {"Ba 5p": {"electrons_per_atom": 6.0, "centre_eV": -14.05, "lower_mark_eV": -14.6, "upper_mark_eV": -13.0}, "Co 3d": {"electrons_per_atom": 7.9, "centre_eV": -2.17, "lower_mark_eV": -4.2, "upper_mark_eV": -0.7}, "As 4s": {"electrons_per_atom": 1.7, "centre_eV": -11.68, "lower_mark_eV": -13.0, "upper_mark_eV": -8.4}, "As 4p": {"electrons_per_atom": 4.1, "centre_eV": -3.89, "lower_mark_eV": -5.5, "upper_mark_eV": -1.4}}, "states_at_the_fermi_level_per_eV_per_atom": 0.59, "mean_states_per_eV_per_atom_in_ranges_from_the_fermi_level": {"−1.5 to 0 eV": 0.95, "−0.3 to 0 eV": 0.64, "0 to 0.3 eV": 0.6, "0 to 1.5 eV": 0.7}, "shares_at_the_fermi_level_percent": {"Co 3d": 54, "As 4p": 22, "Ba 5d": 15, "As 4s": 1, "the rest": 7}, "states_at_the_fermi_level_per_eV_per_atom_of_its_element": {"Ba 5d": 0.45, "Co 3d": 0.81, "As 4s": 0.021, "As 4p": 0.32}}, "structure": {"cell": {"a": 3.954, "c": 12.639}, "sites": [["Ba", "2a", 0, 0, 0], ["Co", "4d", 0, 0.5, 0.25], ["As", "4e", 0, 0, 0.3467]], "relaxed_in": "r²SCAN", "starting_structure": "a calculated one from the Materials Project"}, "ground_state": {"method": "r²SCAN", "program": "our DFT code", "energy_above_hull_meV_per_atom": 0, "magnetic_order": "antiferromagnetic"}, "notes_on_the_results": {"notes": ["Within 1.5 eV of the Fermi level the density of states, per eV and atom and averaged over about 0.1 eV, is highest (1.91) at −1.40 eV. It stays above half of that from −2.23 to −1.18 eV. Within 1.5 eV of the Fermi level it is lowest (0.39) at −0.60 eV.", "The remaining notes are on the crystal's structure and ground state.", "In its magnetic order, a distortion strains the crystal by up to 1.5%, which is averaged out in the structure that is given."]}, "run_times": {"this_property": ["Our DFT code, r²SCAN single point with density of states, 2 runs (10 atoms, 294 k-points, 2,028-point k-mesh for the density of states, spin-polarised): 55 to 78 s each on 16 vCPUs.", "Of these, the runs added for the analysis of the shells used 21 vCPU-minutes.", "Of these, the runs added for the analysis of the Fermi level used 15 vCPU-minutes."]}}